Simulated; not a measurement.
{"material": "Fm-3m Rh(111) on Fm-3m DyH₂(111)", "family": "joints between two conductors", "design": {"substrate": "DyH2", "film": "Rh", "fit": 1}, "method": "One abrupt interface between two stoichiometric slabs in vacuum, at 0 K, with the film strained to the substrate. Indices are on the axes of each space group's standard setting. Each crystal was relaxed beforehand in r²SCAN+rVV10 in VASP. The learned potential PET-MAD ranked its faces and endings, and with D3 chose the arrangement, and but for magnetic metals and some other magnets set the film's thinning and inner displacements and each slab's far face, which DFT holds as they are. r²SCAN+rVV10 in our DFT code (PAW, 480 eV, dipole correction) relaxed up to 6 Å on each side of the interface, and the same atoms of each slab alone, for up to three pairs of endings. The values are those of the pair with the highest work of separation less the cost of its two cuts, which is the potential's less what the bare slabs gain in DFT.", "check_against_measurements": {"summary": "The works were compared with published values for 30 pairs. The 6 pairs of solid elements, whose values rest on estimated surface energies, were 0.27 J/m² off (root mean square), but the 24 of a metal on a carbide, nitride or boride, mostly measured as liquid drops and then raised by 28% (the median by which the solid metals' calculated surface energies exceed their liquids' measured surface tensions), were 1.3 J/m² too high on average, and their differences hardly beat predicting none (1.15 against 1.26 J/m²). The work functions of 41 faces, nearly all of elements, were 0.31 eV off, and 0.11 eV too low on average. Works between other compounds, and the distance, are unchecked. About a fifth of the library was added after this comparison: most of its magnets, ordered alloys and semimetals, every crystal of over 24 atoms, and those with Pr, Nd or a noble gas.", "properties": {"work of separation": {"bar": "missed, with an error in a change of 1.18 J/m², against a bar of 0.45 and 1.44 for predicting no change", "least_change_taken_as_resolved": "1.45 J/m²"}, "contact potential": {"bar": "missed, with an error in a change of 0.41 eV, against a bar of 0.30 and 0.82 for predicting no change", "least_change_taken_as_resolved": "0.45 eV"}}}, "known_limit": "Where our DFT code holds a lanthanide's 4f shell in the core, it uses pslibrary's PAW files with an added f projector. That projector was set by agreement with VASP, so a repeat in VASP isn't wholly independent.", "warnings": ["The 4f electrons of Dy are held in the core, as for a trivalent atom, by pslibrary's PAW files with an added f projector that was set by agreement with VASP.", "Nothing tests how far the two crystals would react in time, or whether this interface could be grown. Other faces, endings or oxygen contents can give very different values."], "caution": "Some of these results are doubtful; see the notes after them.", "substrate": {"formula": "DyH2", "space_group": "Fm-3m", "lattice_lengths_A": [5.168, 5.168, 5.168], "face": "(111)", "cells_in_the_ending": 1, "outer_planes_before_relaxing": "H, Dy at 0.7 Å, H at 1.5 Å, H at 3.0 Å", "on_the_relaxed_bare_face": "each element's outermost atom lies at a depth of 0.0 Å for H and 0.9 Å for Dy", "bare_work_function_eV": 2.96}, "film": {"formula": "Rh", "space_group": "Fm-3m", "lattice_lengths_A": [3.795, 3.795, 3.795], "face": "(111)", "cells_in_the_ending": 1, "outer_planes_before_relaxing": "Rh, Rh at 2.2 Å", "note": "The lattice lengths are the unstrained crystal's, and the bare levels the strained film's.", "bare_work_function_eV": 5.23}, "fit": "13 cells of Rh(111) on 7 of DyH₂(111), with [4-1-3] along [2-31], in 81.0 Å² and 162 atoms; the film is strained by −0.1% and −0.1% in the plane and +0.2% along its normal", "values": {"work_of_separation_J_per_m2": 3.36, "shortest_distance_across_A": 1.69, "contact_potential_eV": 2.26}, "standard_errors": {}, "definitions": {"work_of_separation_J_per_m2": "The energy to part the interface into two relaxed slabs, with the film still strained.", "shortest_distance_across_A": "The shortest distance between an atom of the substrate and one of the film.", "contact_potential_eV": "The film's work function less the substrate's, on the bare faces that join."}, "search": ["the learned potential PET-MAD, with D3's dispersion, relaxed 32 placings, and has a work of separation of 3.28 J/m² for this one", "DyH₂ ends, before relaxing and in one cell of its face, in H, Dy at 0.7 Å, H at 1.5 Å, H at 3.0 Å", "the potential has no spin, and was given Y in place of Dy"], "other_endings": [], "bonding": "shortest distance across 1.69 Å (Rh–H, the film's atom first); contacts within 1.17 times their covalent radii and 0.7 Å of both atoms' shortest: Rh–H 3.7 per nm² at 1.69 Å, Rh–Dy 16.1 per nm² at 2.60–3.06 Å", "structure": {"cell_A": [[-1.827, 9.495, 0.0], [-7.309, -6.33, 0.0], [0.0, 0.0, 38.4]], "symbols": "H Dy H H Dy H H Dy H H Dy H H Dy H H Dy H H Dy H H Dy H H Dy H H Dy H H Dy H H Dy H H Dy H H Dy H H Dy H H Dy H H Dy H H Dy H H Dy H H Dy H H Dy H H Dy H H Dy H H Dy H H Dy H H Dy H H Dy H H Dy H Rh Rh Rh Rh Rh Rh Rh Rh Rh Rh Rh Rh Rh Rh Rh Rh Rh Rh Rh Rh Rh Rh Rh Rh Rh Rh Rh Rh Rh Rh Rh Rh Rh Rh Rh Rh Rh Rh Rh Rh Rh Rh Rh Rh Rh Rh Rh Rh Rh Rh Rh Rh Rh Rh Rh Rh Rh Rh Rh Rh Rh Rh Rh Rh Rh Rh Rh Rh Rh Rh Rh Rh Rh Rh Rh Rh Rh Rh", "substrate_atoms": 84, "positions_from_the_learned_potential_A": [[-5.49, -1.05, 7.6], [-5.49, -3.17, 8.54], [-3.67, -2.11, 9.22], [-5.49, -3.17, 10.72], [-3.66, -2.11, 11.5], [-5.49, -1.06, 12.25], [-3.66, -2.09, 13.76], [-5.48, -1.06, 14.51], [-5.47, -3.17, 15.2], [-5.34, -1.08, 16.73], [-5.5, -3.14, 17.48], [-3.63, -2.2, 18.14], [-7.32, 2.11, 7.6], [-7.32, -0.0, 8.54], [-5.49, 1.05, 9.22], [-7.32, -0.0, 10.72], [-5.49, 1.05, 11.5], [-7.32, 2.11, 12.25], [-5.48, 1.06, 13.76], [-7.31, 2.11, 14.5], [-7.3, 0.01, 15.23], [-7.35, 2.24, 16.73], [-7.3, 0.0, 17.54], [-5.49, 1.06, 16.65], [-3.66, 2.11, 7.6], [-3.66, -0.0, 8.54], [-1.84, 1.05, 9.22], [-3.66, -0.0, 10.72], [-1.83, 1.05, 11.5], [-3.66, 2.11, 12.25], [-1.83, 1.06, 13.75], [-3.65, 2.11, 14.49], [-3.66, -0.0, 15.21], [-3.63, 2.26, 16.68], [-3.62, 0.08, 17.54], [-1.82, 1.06, 16.53], [-5.49, 5.28, 7.6], [-5.49, 3.16, 8.54], [-3.67, 4.22, 9.22], [-5.49, 3.16, 10.72], [-3.66, 4.22, 11.5], [-5.49, 5.27, 12.25], [-3.64, 4.22, 13.76], [-5.48, 5.27, 14.47], [-5.48, 3.17, 15.2], [-5.48, 5.28, 16.66], [-5.49, 3.14, 17.48], [-3.74, 4.25, 18.13], [-7.32, -4.22, 7.6], [-0.01, -0.0, 8.54], [-7.32, 4.22, 9.22], [-0.01, -0.0, 10.72], [-7.32, 4.22, 11.5], [-7.32, -4.22, 12.25], [-7.32, 4.21, 13.76], [-7.31, -4.23, 14.49], [-9.12, 3.16, 15.21], [-7.18, -4.31, 16.69], [-0.08, -0.02, 17.53], [-7.23, 4.29, 18.15], [-1.83, 5.28, 7.6], [-1.83, 3.16, 8.54], [-7.32, -2.11, 9.22], [-1.84, 3.16, 10.72], [-7.32, -2.11, 11.5], [-1.84, 5.27, 12.25], [-7.31, -2.11, 13.76], [-1.82, 5.27, 14.5], [-1.83, 3.18, 15.21], [-1.91, 5.18, 16.72], [-1.77, 3.11, 17.53], [-7.29, -2.08, 16.61], [-1.83, -1.05, 7.6], [-3.66, 6.33, 8.54], [-1.84, 7.38, 9.22], [-3.66, 6.33, 10.72], [-1.83, 7.38, 11.5], [-1.84, -1.06, 12.25], [-1.83, 7.39, 13.76], [-1.83, -1.05, 14.49], [-3.66, 6.32, 15.2], [-1.97, -1.11, 16.68], [-3.61, 6.34, 17.48], [-1.81, 7.37, 16.63], [-4.46, 1.32, 30.8], [-4.32, 2.86, 28.66], [-5.73, 2.21, 26.49], [-4.45, 1.33, 24.31], [-4.32, 2.87, 22.09], [-5.74, 2.14, 19.97], [-3.34, -1.11, 30.8], [-3.2, 0.42, 28.66], [-4.6, -0.22, 26.49], [-3.34, -1.12, 24.28], [-3.18, 0.42, 22.12], [-4.66, -0.22, 20.02], [-1.79, 1.08, 30.8], [-1.65, 2.62, 28.66], [-3.06, 1.97, 26.49], [-1.79, 1.08, 24.29], [-1.67, 2.61, 22.11], [-3.07, 1.94, 19.88], [-4.04, 5.95, 30.8], [-3.9, 7.49, 28.66], [-3.48, -2.66, 26.49], [-4.06, 5.95, 24.27], [-3.92, 7.49, 22.08], [-3.5, -2.62, 19.78], [-2.49, 8.14, 30.8], [-0.53, 0.18, 28.66], [-1.93, -0.46, 26.49], [-2.51, 8.15, 24.3], [-0.53, 0.2, 22.11], [-1.91, -0.46, 19.88], [-6.43, -5.5, 30.8], [-6.29, -3.96, 28.66], [-0.39, 1.73, 26.49], [-6.43, -5.49, 24.28], [-6.29, -3.97, 22.09], [-0.41, 1.75, 19.87], [-2.92, 3.51, 30.8], [-2.78, 5.05, 28.66], [-4.18, 4.4, 26.49], [-2.92, 3.51, 24.28], [-2.8, 5.06, 22.12], [-4.14, 4.4, 19.78], [-1.37, 5.7, 30.8], [-8.54, 0.91, 28.66], [-2.64, 6.6, 26.49], [-1.39, 5.7, 24.32], [-8.56, 0.93, 22.22], [-2.57, 6.62, 19.96], [-7.13, 1.56, 30.8], [-6.99, 3.1, 28.66], [-8.4, 2.46, 26.49], [-7.13, 1.58, 24.32], [-6.97, 3.12, 22.12], [-8.37, 2.41, 20.01], [-5.59, 3.75, 30.8], [-5.45, 5.29, 28.66], [-6.85, 4.65, 26.49], [-5.58, 3.77, 24.27], [-5.45, 5.3, 21.95], [-6.87, 4.61, 19.78], [-7.55, -3.06, 30.8], [-7.41, -1.52, 28.66], [-1.51, 4.16, 26.49], [-7.56, -3.08, 24.31], [-7.43, -1.54, 22.22], [-1.48, 4.21, 20.01], [-6.01, -0.87, 30.8], [-5.87, 0.67, 28.66], [-7.27, 0.02, 26.49], [-6.0, -0.88, 24.32], [-5.85, 0.68, 22.22], [-7.27, 0.02, 20.15], [-4.88, -3.31, 30.8], [-4.74, -1.77, 28.66], [-6.15, -2.41, 26.49], [-4.88, -3.32, 24.27], [-4.74, -1.79, 22.13], [-6.2, -2.37, 19.97]], "relaxed_positions_A": [[-5.49, -1.05, 7.6], [-5.49, -3.17, 8.54], [-3.67, -2.11, 9.22], [-5.49, -3.17, 10.72], [-3.66, -2.11, 11.5], [-5.49, -1.06, 12.25], [-3.65, -2.1, 13.74], [-5.46, -1.06, 14.45], [-5.46, -3.16, 15.19], [-5.34, -1.07, 16.7], [-5.51, -3.14, 17.47], [-3.63, -2.18, 18.14], [-7.32, 2.11, 7.6], [-7.32, -0.0, 8.54], [-5.49, 1.05, 9.22], [-7.32, -0.0, 10.72], [-5.49, 1.05, 11.5], [-7.32, 2.11, 12.25], [-5.48, 1.06, 13.74], [-7.31, 2.12, 14.45], [-7.31, 0.0, 15.21], [-7.36, 2.25, 16.7], [-7.31, 0.0, 17.51], [-5.49, 1.08, 16.65], [-3.66, 2.11, 7.6], [-3.66, -0.0, 8.54], [-1.84, 1.05, 9.22], [-3.66, -0.0, 10.72], [-1.83, 1.05, 11.5], [-3.66, 2.11, 12.25], [-1.82, 1.06, 13.73], [-3.64, 2.12, 14.45], [-3.66, 0.0, 15.22], [-3.62, 2.28, 16.67], [-3.62, 0.09, 17.51], [-1.82, 1.06, 16.52], [-5.49, 5.28, 7.6], [-5.49, 3.16, 8.54], [-3.67, 4.22, 9.22], [-5.49, 3.16, 10.72], [-3.66, 4.22, 11.5], [-5.49, 5.27, 12.25], [-3.64, 4.22, 13.74], [-5.48, 5.28, 14.44], [-5.49, 3.18, 15.19], [-5.48, 5.27, 16.64], [-5.48, 3.13, 17.47], [-3.71, 4.25, 18.14], [-7.32, -4.22, 7.6], [-0.01, -0.0, 8.54], [-7.32, 4.22, 9.22], [-0.01, -0.0, 10.72], [-7.32, 4.22, 11.5], [-7.32, -4.22, 12.25], [-7.31, 4.22, 13.74], [-7.3, -4.23, 14.45], [-9.13, 3.16, 15.21], [-7.17, -4.33, 16.66], [-0.09, -0.02, 17.51], [-7.24, 4.27, 18.16], [-1.83, 5.28, 7.6], [-1.83, 3.16, 8.54], [-7.32, -2.11, 9.22], [-1.84, 3.16, 10.72], [-7.32, -2.11, 11.5], [-1.84, 5.27, 12.25], [-7.3, -2.11, 13.74], [-1.83, 5.26, 14.46], [-1.82, 3.17, 15.21], [-1.91, 5.17, 16.7], [-1.76, 3.1, 17.51], [-7.28, -2.12, 16.61], [-1.83, -1.05, 7.6], [-3.66, 6.33, 8.54], [-1.84, 7.38, 9.22], [-3.66, 6.33, 10.72], [-1.83, 7.38, 11.5], [-1.84, -1.06, 12.25], [-1.83, 7.38, 13.74], [-1.84, -1.05, 14.45], [-3.66, 6.32, 15.19], [-1.98, -1.11, 16.67], [-3.61, 6.36, 17.46], [-1.83, 7.37, 16.63], [-4.47, 1.32, 30.8], [-4.33, 2.86, 28.66], [-5.74, 2.22, 26.49], [-4.46, 1.32, 24.31], [-4.32, 2.87, 22.08], [-5.74, 2.16, 19.95], [-3.34, -1.11, 30.8], [-3.2, 0.43, 28.66], [-4.61, -0.22, 26.49], [-3.35, -1.13, 24.29], [-3.19, 0.43, 22.11], [-4.66, -0.22, 20.0], [-1.8, 1.08, 30.8], [-1.66, 2.62, 28.66], [-3.07, 1.97, 26.49], [-1.8, 1.07, 24.29], [-1.67, 2.61, 22.1], [-3.07, 1.95, 19.88], [-4.05, 5.95, 30.8], [-3.91, 7.49, 28.66], [-3.49, -2.65, 26.49], [-4.07, 5.94, 24.27], [-3.91, 7.5, 22.07], [-3.51, -2.61, 19.77], [-2.5, 8.14, 30.8], [-0.53, 0.18, 28.66], [-1.94, -0.46, 26.49], [-2.52, 8.14, 24.3], [-0.54, 0.2, 22.1], [-1.92, -0.47, 19.87], [-6.44, -5.5, 30.8], [-6.3, -3.96, 28.66], [-0.4, 1.73, 26.49], [-6.44, -5.5, 24.29], [-6.3, -3.96, 22.08], [-0.4, 1.75, 19.87], [-2.92, 3.51, 30.8], [-2.78, 5.05, 28.66], [-4.19, 4.41, 26.49], [-2.93, 3.51, 24.29], [-2.8, 5.06, 22.11], [-4.14, 4.41, 19.76], [-1.38, 5.7, 30.8], [-8.55, 0.91, 28.66], [-2.64, 6.6, 26.49], [-1.4, 5.7, 24.31], [-8.55, 0.93, 22.2], [-2.59, 6.62, 19.93], [-7.14, 1.56, 30.8], [-7.0, 3.1, 28.66], [-8.41, 2.46, 26.49], [-7.14, 1.57, 24.32], [-6.98, 3.12, 22.11], [-8.38, 2.42, 19.98], [-5.59, 3.76, 30.8], [-5.45, 5.3, 28.66], [-6.86, 4.65, 26.49], [-5.59, 3.77, 24.27], [-5.45, 5.3, 21.97], [-6.88, 4.62, 19.78], [-7.56, -3.06, 30.8], [-7.42, -1.52, 28.66], [-1.52, 4.16, 26.49], [-7.57, -3.08, 24.31], [-7.43, -1.53, 22.2], [-1.49, 4.2, 19.98], [-6.02, -0.87, 30.8], [-5.88, 0.67, 28.66], [-7.28, 0.02, 26.49], [-6.02, -0.88, 24.32], [-5.86, 0.68, 22.2], [-7.28, 0.03, 20.1], [-4.89, -3.3, 30.8], [-4.75, -1.76, 28.66], [-6.16, -2.41, 26.49], [-4.89, -3.32, 24.27], [-4.75, -1.78, 22.11], [-6.2, -2.37, 19.94]], "largest_force_eV_per_A": 0.018}, "notes_on_the_results": {"warnings": ["The joined cell has rearranged, moving an atom of H in DyH₂ by 1.7 Å, and another search could end elsewhere."]}, "run_times": ["structure search with the learned potential PET-MAD and D3 (162 atoms): 272 s on 16 vCPUs (AMD EPYC).", "r²SCAN+rVV10 relaxation of a slab in our DFT code, 3 runs (78 to 162 atoms): 47 to 325 s each on 16 vCPUs (AMD EPYC, Intel Xeon).", "r²SCAN+rVV10 single point of a slab in our DFT code, 3 runs (78 to 162 atoms): 43 to 378 s each on 16 vCPUs (AMD EPYC)."]}